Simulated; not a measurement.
{"material": "amorphous Si₂₉Bi₂₀Ti₂₀Te₃₁ oxide", "family": "optical oxide films and glasses", "design": {"base": "Bi", "second": "Te", "second_percent": 31, "third": "Si", "third_percent": 29, "fourth": "Ti", "fourth_percent": 20}, "nominal_atomic_percent": {"Bi": 6.9, "O": 65.52, "Si": 10.0, "Te": 10.69, "Ti": 6.9}, "method": "The learned potential PET-MAD-S 1.6 cooled 6 melts of about 100 atoms (starting temperature 3600 to 4000 K) at 78 to 88 K/ps, with its pressure corrected to DFT's, to 45% of their starting temperature, and then to 300 K in a few ps. r²SCAN+rVV10 then relaxed each glass's atoms and volume at 0 K. Springs kept the hot anions from pairing. So fast a quench leaves more disorder than a real glass has, and the composition may really crystallise or unmix. VASP then calculated the cells in r²SCAN+rVV10 at one k-point, without spin. A cell counts as relaxed if no force is over 0.15 eV/Å. A learned potential proposes how the ions follow a strain or a field, and directions in which it slides are pinned. That can leave one cell's modulus a fifth too high. The moduli are Voigt's averages, an upper bound. Neighbours are counted within 1.32 times the cation's usual distance to its three nearest anions, and their means are over the cations. The mean bond length averages each kind of bond's median. The formation energy is from the elements' crystals and molecules, whose runs had their own cutoff and k-meshes, with no correction. The electrons' responses are plain r²SCAN's. ε∞ and the Born charges are from our DFT code, by perturbation theory on a 3×3×3 mesh, and the ions' part of κ from its r²SCAN+rVV10 forces at one k-point. For the charges and the ions' part, our DFT code first relaxed each cell's atoms and volume again, in r²SCAN+rVV10. ε∞, the other values and any relaxed structure shown are of the cells as VASP had relaxed them. The spectrum is VASP's, of independent electrons on a 2×2×2 mesh, with the empty bands raised by HSE06's shift. Tauc's line is fitted where α is 30,000 to 200,000 per cm, and no gap is given where it ends well below the cells' lowest transitions. The index is at 633 nm, from our DFT code's ε∞, with that spectrum's dispersion.", "check_against_measurements": {"summary": "Against measurements on dense films and bulk glasses of oxides and oxynitrides, this method's mean error, and its root-mean-square error in a change, were: density 1% low and 5% (45 cases); Young's modulus 18% low and 21% (29 cases); index 1% high and 3% (34 cases); dielectric constant κ 3% low and 37% (76 cases); Tauc gap 13% low and 23% (31 cases, and 1 with no value). Over amorphous materials of all sorts, they were 1% high and 2% for 50 bond lengths, and 1% high and 13% for 53 coordination numbers. No formation energy or thermal conductivity was compared. Those cases had ε∞, the Born charges and the forces from VASP, so the index and κ with our DFT code's haven't been compared with measurements.", "properties": {"density": {"bar": "met", "least_change_taken_as_resolved": "12%"}, "Young's modulus": {"bar": "missed, with an error in a change of 21% (23% among films), against a bar of 11% and 64% for predicting no change", "least_change_taken_as_resolved": "26%"}, "refractive index": {"bar": "missed, with an error in a change of 4.1% among films, against a bar of 3.5% and 19% for predicting no change", "least_change_taken_as_resolved": "7%"}, "dielectric constant κ": {"bar": "missed, with an error in a change of 37% (45% among films), against a bar of 15% and 90% for predicting no change", "least_change_taken_as_resolved": "57%"}, "Tauc gap": {"bar": "missed, with an error in a change of 23%, against a bar of 9% and 39% for predicting no change", "least_change_taken_as_resolved": "26%"}, "mean bond length": {"bar": "missed, with an error in a change of 2.7% among films, against a bar of 2% and 22% for predicting no change", "least_change_taken_as_resolved": "4%"}, "mean coordination number": {"bar": "missed, with an error in a change of 13% (15% among films), against a bar of 10% and 69% for predicting no change", "least_change_taken_as_resolved": "17%"}}}, "density_g_per_cm3": {"mean": 4.952, "standard_error": 0.102, "cells": 6}, "youngs_modulus_gpa": {"mean": 57.051, "standard_error": 2.505, "cells": 6}, "refractive_index": {"mean": 2.012, "standard_error": 0.014, "cells": 4}, "static_dielectric_constant": {"mean": 15.798, "standard_error": 0.825, "cells": 4}, "tauc_gap_ev": {"mean": 3.863, "standard_error": 0.065, "cells": 4}, "mean_coordination": {"mean": 4.486, "standard_error": 0.033, "cells": 6}, "mean_bond_length_angstrom": {"mean": 1.943, "standard_error": 0.01, "cells": 6}, "formation_energy_ev_per_atom": {"mean": -2.156, "standard_error": 0.005, "cells": 6}, "reuss_lower_bound_on_youngs_modulus_gpa": 49.962, "neighbours": {"Bi": {"O": {"number": 5.452, "median_distance_angstrom": 2.323}}, "O": {"Bi": {"number": 0.58, "median_distance_angstrom": 2.323}, "Si": {"number": 0.61, "median_distance_angstrom": 1.628}, "Te": {"number": 0.608, "median_distance_angstrom": 1.924}, "Ti": {"number": 0.565, "median_distance_angstrom": 1.915}}, "Si": {"O": {"number": 4.017, "median_distance_angstrom": 1.628}}, "Te": {"O": {"number": 3.75, "median_distance_angstrom": 1.924}}, "Ti": {"O": {"number": 5.31, "median_distance_angstrom": 1.915}}}, "spectrum": {"note": "Near and below the gap it includes the defect states that so fast a quench leaves.", "photon_energy_ev": [2.9, 3.4, 3.9, 4.4, 4.9, 5.4, 5.9, 6.4, 6.9], "epsilon_2": [0.0, 0.007, 0.067, 0.44, 1.302, 2.61, 3.621, 4.153, 4.464]}, "notes_on_the_results": {"remarks": ["HSE06's highest filled and lowest empty levels at Γ, which may be a defect's, lie 3.41, 4.06, 3.84, 3.52 eV apart in the cells. It puts the six levels on each side of the gap 1.02 eV further apart, on average, than r²SCAN does.", "Tauc's line is fitted to the cells' mean r²SCAN spectrum of independent electrons, raised by that much, where α is 30,000 to 200,000 cm⁻¹. α first reaches 10,000 cm⁻¹ at 4.15 eV and 100,000 cm⁻¹ at 4.80 eV.", "The cells' own indices are 1.974, 2.008, 2.030, 2.036, and those cells' mean density is 4.875 g/cm³."]}, "run_times": ["r²SCAN response to a field in our DFT code, 8 runs (99 to 104 atoms): 32 to 45 s each on one H100.", "r²SCAN+rVV10 relaxation in our DFT code, 4 runs (99 to 104 atoms): 72 to 185 s each on 8 vCPUs (AMD EPYC, Intel Xeon).", "r²SCAN+rVV10 force constants in our DFT code, along moves proposed by the learned potential PET-MAD-S 1.6, 4 runs (99 to 104 atoms): 201 to 228 s each on 8 vCPUs (AMD EPYC, Intel Xeon)."]}